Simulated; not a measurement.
{"formula": "SrCu2O3", "space_group": "Cmmm", "property": "effective masses", "method": {"name": "r²SCAN without spin–orbit coupling or phonons, as the bare bands' conductivity masses, averaged over each edge's carriers at 300 K", "program": "The DFT code and BoltzTraP2 26.3.1", "known_error": "We have no test on magnets, whose masses depend strongly on the functional."}, "notes": ["A carrier's mass is the harmonic mean over directions.", "The distance to the next band is the least at one k-point, among the states within 0.1 eV of the edge.", "The masses are averaged over magnetic domains.", "The moments are held in their order, which a real crystal may have lost at 300 K. Another order, even of nearly the same energy, can halve or double a heavy mass.", "Values are capped at 50 mₑ. A heavier mass is only rough, and the interpolation's noise can make it far too light.", "The remaining notes are on the crystal's structure and ground state.", "The measured crystal that matches it was made under high pressure, and may be only metastable at normal pressure.", "r²SCAN can choose the wrong magnetic order, or give one to a crystal that really has none."], "caution": "Some of these results are doubtful; see the notes after them.", "structure": {"cell": {"a": 3.919, "b": 11.526, "c": 3.504}, "sites": [["Sr", "2a", 0, 0, 0], ["Cu", "4j", 0, 0.3347, 0.5], ["O", "2c", 0.5, 0, 0.5], ["O", "4j", 0, 0.1704, 0.5]], "relaxed_in": "r²SCAN", "starting_structure": "a measured one from the Crystallography Open Database"}, "values": {"electron_mass_mₑ": 2.4, "electron_masses_by_direction_mₑ": {"along b": 1.4, "along a": 1.9, "along c": 22}, "electron_density_of_states_mass_mₑ": 6.2, "effective_density_of_conduction_states_at_300_K_per_cm3": 3.8e+20, "distance_to_the_next_conduction_band_of_its_spin_eV": 0.5, "hole_mass_mₑ": 1.3, "hole_masses_by_direction_mₑ": {"along a": 0.63, "along b": 1.4, "along c": "over 50"}, "hole_density_of_states_mass_mₑ": 5.5, "effective_density_of_valence_states_at_300_K_per_cm3": 3.2e+20, "distance_to_the_next_valence_band_of_its_spin_eV": 0.11}, "ground_state": {"method": "r²SCAN", "program": "dft", "energy_above_hull_meV_per_atom": 8, "magnetic_order": "antiferromagnetic"}, "notes_on_the_results": {"notes": ["Holes: 0.63 mₑ along a, 1.40 along b and 130 along c, with a harmonic mean of 1.30. Their density-of-states mass, with all bands and valleys, is 5.49 mₑ. At the edge's own wavevector, the next band of its spin lies 0.18 eV lower. Among the states within 0.1 eV of the edge, that vertical distance falls to about 0.11 eV.", "The gap of these bands, 1.03 eV, is well under HSE06's, 2.95, but HSE06 can overstate the gaps of such compounds, so either may be the nearer.", "The magnetic cell is twice as large as the crystal's primitive cell. That folds the bands, so the next band can be the same one, brought from another wavevector.", "The remaining notes are on the crystal's structure and ground state.", "Without a U, the gap in r²SCAN of a compound with moments on an open d shell can be several times too narrow."]}, "run_times": {"this_property": ["r²SCAN single point with band energies, 6 runs (12 atoms, 245 k-points, spin-polarised): from 20 s (bands at 2 k-points) to 52 s (bands at 264 k-points) on 16 vCPUs, summing to 3.7 min.", "BoltzTraP2, band interpolation and Boltzmann transport (12 atoms, 8 bands, 618 irreducible k-points): 11 s on 4 vCPUs (Intel Xeon).", "Together these used 59 vCPU-minutes."]}}